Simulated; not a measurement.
{"formula": "Ba8PdAs2", "space_group": "C2/m", "property": "relaxed structure and formation energy", "method": {"name": "r²SCAN", "program": "dft", "known_error": "On alloys and other crystals with few anions or none in our tests, it missed measured formation enthalpies by 0.05 eV per atom and volumes by 1.5% on average. Its competing phases and elements may have used any of our builds. Put on one zero, their energies agreed within 0.13 meV per atom in nine of ten, but about one magnetic run in fifty ended in another state."}, "notes": ["A learned potential took the relaxation's first steps, and DFT finished it. No distortion of lower symmetry was looked for, except any that an order of spins or orbitals brings, so the crystal may be unstable against one.", "The hull is built from a list of measured and predicted phases of these elements, in the same method. Most of those were relaxed by a learned potential and then loosely by DFT, which in a few left the potential's cell as it was.", "In our tests the cohesive energies of 22 transition metals missed by 0.4 eV per atom on average, and a compound carries its elements' errors in proportion.", "The states at the Fermi level are averaged over about 0.1 eV.", "A label such as Ba1 counts that element's sites, in the structure's order.", "The formation energy is relative to bcc Ba, fcc Pd (ferromagnetic in r²SCAN, unlike the real metal; the moments lower that metal by about 10 meV per Pd atom) and black As (not its usual form).", "Our list of phases has no other structure of this formula, so none was compared.", "r²SCAN can give a metal moments that are too large, or that the real one lacks, and can choose the wrong order."], "caution": "Some of these results are doubtful; see the notes after them.", "values": {"formation_energy_eV_per_atom": -0.675, "energy_above_hull_meV_per_atom": 70, "cohesive_energy_eV_per_atom": 3.05, "band_gap_eV": 0.0, "states_at_fermi_level_per_eV_per_atom": 0.71, "unenhanced_sommerfeld_coefficient_mJ_per_K2_per_mol_of_atoms": 1.68, "density_g_per_cm3": 4.17, "volume_Å3_per_atom": 49.04, "magnetic_order": "ferromagnetic", "kind_of_order_is_decided_in_this_method": false, "net_moment_μB_per_formula_unit": 1.39, "dimensions_of_bonding": 3, "is_polar": false, "nearest_neighbours_Å": {"Ba–Pd": 3.2, "Ba–As": 3.25}, "neighbours": {"Ba1": "1 Pd at 3.20 Å, 1 As at 3.34 Å (Pd–Ba–As 171°) and 2 Ba at 4.13 Å", "Ba2": "2 As at 3.25 and 3.52 Å (113° apart)", "Ba3": "1 Pd at 3.21 Å, 2 As at 3.36 and 3.37 Å and 4 Ba at 4.13 to 4.28 Å", "Pd": "6 Ba (2 at 3.20 and 4 at 3.21 Å) [octahedron, angles 82 to 98°]", "As": "7 Ba at 3.25 to 3.52 Å"}, "shortest_distances_of_other_pairs_Å": {"Ba–Ba": 3.76}, "lowest_mixture_of_other_formulas": [{"formula": "Ba5As3", "space_group": "P6_3/mcm", "share_of_atoms": 0.485, "formation_energy_eV_per_atom": -1.269, "structure_is_from": "the Materials Project"}, {"formula": "Ba4Pd", "space_group": "P2/m", "share_of_atoms": 0.455, "formation_energy_eV_per_atom": -0.285, "structure_is_from": "OQMD"}, {"formula": "Ba", "share_of_atoms": 0.061}], "energy_above_that_mixture_meV_per_atom": 70}, "structure": {"cell": {"a": 13.959, "b": 9.974, "c": 8.136, "beta": 107.74}, "sites": [["Ba", "4i", 0.1346, 0, 0.7447], ["Ba", "4i", 0.4346, 0, 0.2611], ["Ba", "8j", 0.1519, 0.2105, 0.2459], ["Pd", "2a", 0, 0, 0], ["As", "4i", 0.3045, 0, 0.5314]], "relaxed_in": "r²SCAN", "before_relaxation": {"source": "a calculated one from the Alexandria database", "space_group": "C2/m", "cell": {"a": 14.082, "b": 9.987, "c": 8.113, "beta": 107.58}, "sites": [["Ba", "4i", 0.135, 0, 0.7416], ["Ba", "4i", 0.4309, 0, 0.2505], ["Ba", "8j", 0.1521, 0.2087, 0.2433], ["Pd", "2a", 0, 0, 0], ["As", "4i", 0.3117, 0, 0.534]]}}, "notes_on_the_results": {"notes": ["A rougher run with slight opposed spins ended close enough in energy to parallel spins that those may not be the lowest, so the kind of order isn't decided."]}, "run_times": {"relaxation_and_ground_state": ["The learned potential PET-MAD, first guess at the structure, which DFT may not use (11 atoms): 14 s on 4 vCPUs (Intel Xeon).", "r²SCAN single point (11 atoms, 24 k-points, spin-polarised): 35 s on 4 vCPUs (AMD EPYC).", "r²SCAN single point, 11 runs (light settings): from 7 s (11 atoms, 105 k-points) to 95 s (22 atoms, 50 k-points, spin-polarised) on 16 vCPUs, summing to 9.5 min.", "r²SCAN relaxation, 4 runs (11 atoms): from 15 s (175 k-points, 2 steps) to 88 s (75 k-points, spin-polarised, 7 steps) on 16 vCPUs (AMD EPYC), summing to 3.0 min.", "r²SCAN single point with band energies (11 atoms, 175 k-points, bands at 162 k-points, spin-polarised): 76 s on 16 vCPUs (AMD EPYC).", "Together these used 3.7 vCPU-hours."]}}